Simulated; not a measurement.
{"material": "amorphous SiO₂/largely crystalline HfO₂ with an oxide layer of 50% Ca and 50% Na", "family": "dipole layers between amorphous silica and largely crystalline hafnia", "design": {"dopant": "Na", "codopant": "Ca", "share": 50}, "added_cations_1e14_per_cm2": {"Ca": 3.63, "Na": 3.63}, "method": "Learned potentials made this structure. NEP89 quenched the two films, and PET-MAD relaxed them, and then, with every mass set to 25 u, melted the middle of the stack at 5000 K, held it at 3200 K for 4.5 ps, cooled it to 1400 K in 9 ps and then to 100 K, and relaxed it. r²SCAN at 500 eV (PAW, Γ point, dipole correction) then relaxed it for up to 12 steps, towards 0.12 eV/Å. Atoms tagged 0 stayed where the potentials put them, and those tagged 2 moved as one body. The undoped stacks' and crystalline oxides' values were calculated beforehand in the DFT code, with the same PAW files. A threshold shift is the vacuum step of a blank, which is the same stack with a layer of HfO₂, less this stack's.", "check_against_measurements": "This method missed its check: for six elements, differences between mean shifts were 0.32 V off, where 0.25 was allowed and predicting no change gives 0.44. That supports a large change's direction, and not its size. The other quantities are unchecked. No measured shift was compared for Ca. No measured shift was compared for Na.", "limits": "There is no silicon channel, gate metal or fixed charge, and the layer was put at the interface by hand. The potentials have no explicit long-range electrostatics. PET-MAD's energies favour large dipoles more than r²SCAN's do, so it probably exaggerates differences between layers. The slab's free faces can set its gap. The melt's height is fixed by an assumed volume for each oxide, which the added thickness mostly repeats.", "note": "This is one small glass. Its step scatters from glass to glass by 0.6 to 1.2 V, depending on the layer, so only the mean of many is a prediction. A state's shares are as the DFT code divides it among the atoms, and another division would give other shares.", "zero_of_the_shifts": "The blank only adds HfO₂ to HfO₂, which should shift nothing, yet its vacuum step lies 0.26 ± 0.05 V from that of the stack with no layer, for an unknown cause. So the zero of these shifts is unsure by about that much, and those from the blank were mostly more negative than the measured ones.", "threshold_shift_of_all_cells_V": {"mean": -1.185, "standard_error": 0.087, "cells": 128, "mean_from_the_stack_with_no_layer": -0.92}, "r2SCAN": {"vacuum_step_hafnia_less_silica_eV": 0.205, "slab_gap_eV": 4.051, "highest_filled_state_shares": {"O": 0.95, "Si": 0.0, "Hf": 0.05, "Na": 0.0, "Ca": 0.0}, "lowest_empty_state_shares": {"O": 0.68, "Si": 0.23, "Hf": 0.02, "Na": 0.06, "Ca": 0.01}, "threshold_shift_V": -0.752, "largest_force_left_eV_per_angstrom": 0.108, "dopants": {"Ca": {"effective_coordination_number": 4.6, "oxygen_bond_angstrom": 2.324, "share_of_its_oxygens_on_Si": 0.18, "share_of_its_oxygens_on_Hf": 0.94}, "Na": {"effective_coordination_number": 3.93, "oxygen_bond_angstrom": 2.358, "share_of_its_oxygens_on_Si": 0.53, "share_of_its_oxygens_on_Hf": 0.73}}, "Si_O_Si_bridges": 43, "oxygens_on_one_Si": 10, "O_O_bonds": 0}, "structure_from_the_learned_potentials": {"cell_angstrom": [10.5, 10.5, 28.0], "elements": "O O Si Si O O O O O Si O O O Si Si Si O O Si O Si O O Si O Si O Si O O O O O O O Si Si O Si O Si Si Si O O O Si Si O Si O O O O Si O O Si O O O O O O Si O O O O O Si O Hf O O O O Hf Hf Hf O O O O O Hf O Hf O Hf O O O O Hf Hf O O Hf O O O Hf Hf Hf O O O O Hf O O Hf O O Hf Hf O O O O O O O O Hf O Hf O O O O Hf O O O Hf Hf O Hf O O Hf O Na O O O O Na O Na Ca O Ca Na Ca Ca", "tags": "01011100010100111110101100111011011000000010000101000001101110110101001122121222111121212111222212121112122211222112112212211112111212212221121211111111111111", "positions_angstrom": [[4.548, 9.423, 6.14], [9.824, 3.375, 9.265], [1.286, 8.733, 8.749], [0.446, 2.259, 9.711], [4.238, 2.132, 13.177], [3.627, 0.353, 10.08], [8.358, 1.677, 8.31], [8.595, 7.397, 7.604], [8.01, 4.345, 7.415], [4.679, 7.254, 9.824], [7.079, 8.586, 5.65], [0.02, 1.113, 10.8], [4.397, 6.359, 8.527], [4.321, 5.8, 7.03], [4.295, 9.45, 10.53], [6.849, 2.229, 15.529], [8.823, 8.381, 10.085], [8.222, 4.532, 12.214], [9.332, 5.507, 11.495], [0.946, 1.65, 8.292], [9.36, 7.222, 9.051], [2.76, 8.645, 8.062], [5.974, 1.321, 9.562], [4.251, 3.338, 12.16], [8.089, 6.135, 5.424], [7.242, 4.876, 6.071], [5.324, 8.732, 9.449], [4.381, 1.715, 9.585], [6.982, 3.501, 14.461], [6.336, 0.711, 5.168], [3.369, 8.012, 10.588], [4.284, 2.948, 10.59], [6.229, 2.314, 7.208], [4.968, 9.57, 11.968], [2.911, 4.336, 12.342], [0.662, 1.818, 6.681], [0.393, 9.435, 6.074], [3.767, 2.085, 8.142], [6.037, 2.273, 5.61], [2.039, 2.406, 6.106], [8.977, 3.139, 7.879], [6.831, 1.205, 8.208], [0.721, 10.279, 11.485], [0.237, 0.528, 5.775], [6.647, 10.227, 7.587], [4.456, 2.57, 5.469], [3.451, 2.866, 6.725], [8.853, 8.412, 11.717], [1.895, 8.942, 5.632], [1.406, 3.783, 11.993], [9.952, 2.892, 6.596], [6.951, 3.549, 5.098], [3.434, 4.455, 7.007], [9.718, 8.455, 5.481], [8.378, 7.651, 6.016], [1.565, 3.079, 10.53], [0.832, 2.841, 13.15], [3.227, 8.516, 6.488], [9.912, 9.547, 12.178], [0.346, 5.013, 11.787], [1.716, 10.261, 12.744], [3.613, 6.975, 6.16], [5.535, 4.284, 12.49], [5.48, 6.62, 11.064], [6.135, 9.835, 6.09], [9.042, 5.857, 9.92], [0.512, 7.299, 8.926], [9.309, 6.947, 12.29], [0.296, 9.447, 7.687], [5.799, 5.492, 6.464], [6.921, 4.629, 13.237], [1.236, 9.464, 10.179], [1.501, 0.213, 21.372], [5.336, 8.968, 20.893], [2.336, 0.328, 15.44], [0.133, 0.217, 22.845], [1.718, 5.371, 17.332], [9.338, 1.963, 22.472], [1.5, 7.214, 21.371], [9.338, 8.962, 22.475], [1.256, 7.726, 14.525], [10.008, 0.838, 14.993], [6.222, 0.344, 19.13], [9.16, 0.315, 18.08], [5.381, 7.216, 22.851], [8.521, 4.318, 17.004], [8.193, 0.213, 22.9], [5.736, 5.551, 18.638], [2.613, 1.963, 21.088], [0.346, 5.444, 18.774], [8.113, 2.31, 16.564], [7.519, 8.847, 12.475], [0.134, 7.216, 22.845], [8.193, 3.714, 22.899], [4.085, 8.962, 22.476], [6.75, 7.214, 21.377], [6.632, 3.658, 19.229], [0.086, 5.469, 20.888], [2.348, 0.207, 17.493], [7.861, 1.964, 21.088], [4.625, 8.057, 14.126], [6.83, 6.147, 13.782], [8.338, 10.382, 16.263], [1.5, 3.714, 21.371], [5.652, 8.89, 18.545], [8.192, 7.213, 22.902], [5.381, 0.215, 22.849], [7.862, 5.464, 21.088], [6.719, 7.268, 19.316], [5.414, 2.145, 18.621], [7.864, 8.963, 21.089], [5.382, 3.715, 22.851], [4.085, 5.463, 22.477], [6.815, 5.28, 16.97], [1.366, 3.635, 19.278], [4.086, 1.962, 22.478], [5.861, 7.736, 12.726], [9.496, 6.118, 17.456], [0.086, 8.968, 20.888], [5.335, 5.468, 20.894], [1.087, 9.168, 16.942], [0.133, 3.715, 22.843], [2.94, 3.714, 22.899], [3.802, 9.463, 17.925], [5.56, 2.302, 16.496], [10.26, 1.812, 18.824], [4.299, 4.174, 18.232], [6.75, 0.212, 21.377], [1.205, 7.198, 19.24], [9.432, 3.702, 18.642], [9.333, 8.866, 15.471], [2.941, 0.213, 22.9], [0.769, 9.588, 14.909], [0.086, 1.968, 20.886], [2.614, 8.964, 21.085], [3.486, 1.75, 18.231], [9.337, 5.463, 22.473], [6.749, 3.714, 21.377], [5.334, 1.969, 20.893], [2.541, 3.538, 17.581], [6.893, 9.181, 17.008], [2.94, 7.213, 22.898], [0.575, 2.607, 15.115], [2.613, 5.464, 21.087], [8.316, 0.604, 12.983], [1.178, 0.3, 19.224], [0.917, 2.018, 17.204], [7.043, 0.776, 14.846], [2.37, 3.347, 15.602], [4.4, 3.601, 14.944], [9.852, 4.191, 15.454], [6.084, 7.206, 15.829], [2.618, 7.449, 17.298], [4.747, 7.059, 17.756], [10.166, 8.826, 18.702], [2.544, 7.218, 12.772], [9.999, 6.624, 15.174], [3.881, 0.024, 13.751]]}, "structure_after_r2SCAN": {"cell_angstrom": [10.5, 10.5, 28.0], "elements": "O O Si Si O O O O O Si O O O Si Si Si O O Si O Si O O Si O Si O Si O O O O O O O Si Si O Si O Si Si Si O O O Si Si O Si O O O O Si O O Si O O O O O O Si O O O O O Si O Hf O O O O Hf Hf Hf O O O O O Hf O Hf O Hf O O O O Hf Hf O O Hf O O O Hf Hf Hf O O O O Hf O O Hf O O Hf Hf O O O O O O O O Hf O Hf O O O O Hf O O O Hf Hf O Hf O O Hf O Na O O O O Na O Na Ca O Ca Na Ca Ca", "tags": "01011100010100111110101100111011011000000010000101000001101110110101001122121222111121212111222212121112122211222112112212211112111212212221121211111111111111", "positions_angstrom": [[4.548, 9.423, 6.14], [9.822, 3.416, 9.246], [1.286, 8.733, 8.749], [0.5, 2.358, 9.671], [4.365, 2.42, 13.142], [3.57, 0.435, 10.065], [8.358, 1.677, 8.31], [8.595, 7.397, 7.604], [8.01, 4.345, 7.415], [4.715, 7.346, 9.755], [7.079, 8.586, 5.65], [0.111, 1.226, 10.775], [4.397, 6.359, 8.527], [4.321, 5.8, 7.03], [4.292, 9.542, 10.462], [6.801, 2.45, 15.255], [8.909, 8.51, 10.047], [8.352, 4.65, 12.145], [9.422, 5.652, 11.438], [0.946, 1.65, 8.292], [9.364, 7.292, 9.042], [2.76, 8.645, 8.062], [5.969, 1.318, 9.555], [4.355, 3.547, 12.046], [8.089, 6.135, 5.424], [7.242, 4.876, 6.071], [5.235, 8.846, 9.293], [4.389, 1.758, 9.581], [6.957, 3.796, 14.305], [6.336, 0.711, 5.168], [3.438, 8.067, 10.611], [4.341, 3.037, 10.511], [6.229, 2.314, 7.208], [5.069, 9.761, 11.829], [3.017, 4.553, 12.148], [0.662, 1.818, 6.681], [0.393, 9.435, 6.074], [3.767, 2.085, 8.142], [6.037, 2.273, 5.61], [2.039, 2.406, 6.106], [8.977, 3.139, 7.879], [6.831, 1.205, 8.208], [0.834, 10.393, 11.415], [0.237, 0.528, 5.775], [6.647, 10.227, 7.587], [4.456, 2.57, 5.469], [3.451, 2.866, 6.725], [8.958, 8.564, 11.682], [1.895, 8.942, 5.632], [1.521, 3.995, 11.788], [9.952, 2.892, 6.596], [6.951, 3.549, 5.098], [3.434, 4.455, 7.007], [9.718, 8.455, 5.481], [8.378, 7.651, 6.016], [1.653, 3.253, 10.338], [0.898, 3.023, 12.875], [3.227, 8.516, 6.488], [10.059, 9.656, 12.161], [0.471, 5.233, 11.597], [1.875, 10.423, 12.616], [3.613, 6.975, 6.16], [5.657, 4.5, 12.218], [5.673, 6.824, 10.921], [6.135, 9.835, 6.09], [9.0, 5.953, 9.894], [0.512, 7.299, 8.926], [9.402, 7.091, 12.243], [0.296, 9.447, 7.687], [5.799, 5.492, 6.464], [6.989, 4.852, 13.052], [1.274, 9.508, 10.139], [1.413, 0.604, 21.018], [5.248, 9.358, 20.538], [2.319, 0.696, 15.17], [0.044, 0.608, 22.49], [1.572, 5.747, 16.938], [9.25, 2.354, 22.118], [1.412, 7.604, 21.016], [9.25, 9.352, 22.12], [1.396, 8.017, 14.464], [9.998, 1.12, 14.658], [6.174, 0.715, 18.804], [9.119, 0.641, 17.746], [5.293, 7.607, 22.496], [8.419, 4.621, 16.635], [8.105, 0.604, 22.546], [5.651, 5.926, 18.296], [2.525, 2.354, 20.734], [0.236, 5.814, 18.417], [8.068, 2.557, 16.278], [7.624, 9.059, 12.387], [0.045, 7.607, 22.491], [8.104, 4.105, 22.545], [3.997, 9.353, 22.121], [6.661, 7.604, 21.022], [6.528, 4.028, 18.884], [-0.003, 5.86, 20.533], [2.312, 0.591, 17.214], [7.773, 2.354, 20.734], [4.684, 8.23, 13.964], [6.917, 6.373, 13.563], [8.336, 10.666, 15.936], [1.412, 4.104, 21.017], [5.595, 9.263, 18.216], [8.104, 7.603, 22.547], [5.293, 0.606, 22.495], [7.774, 5.855, 20.733], [6.665, 7.64, 18.956], [5.334, 2.49, 18.313], [7.775, 9.354, 20.734], [5.293, 4.106, 22.497], [3.997, 5.854, 22.123], [6.719, 5.592, 16.632], [1.277, 4.041, 18.927], [3.998, 2.353, 22.123], [5.952, 7.961, 12.584], [9.362, 6.429, 17.094], [-0.002, 9.359, 20.534], [5.247, 5.859, 20.539], [1.039, 9.567, 16.674], [0.044, 4.106, 22.489], [2.852, 4.105, 22.545], [3.783, 9.862, 17.553], [5.506, 2.496, 16.202], [10.171, 2.17, 18.486], [4.24, 4.575, 17.743], [6.662, 0.603, 21.023], [1.114, 7.556, 18.873], [9.34, 4.043, 18.273], [9.348, 9.133, 15.186], [2.853, 0.604, 22.545], [0.789, 9.89, 14.654], [-0.003, 2.359, 20.532], [2.526, 9.355, 20.73], [3.395, 2.164, 17.956], [9.249, 5.854, 22.119], [6.661, 4.105, 21.022], [5.246, 2.36, 20.539], [2.453, 3.933, 17.245], [6.859, 9.537, 16.681], [2.852, 7.604, 22.544], [0.553, 2.905, 14.835], [2.525, 5.855, 20.732], [8.471, 0.918, 12.733], [1.105, 0.692, 18.898], [0.859, 2.379, 16.88], [7.023, 1.04, 14.502], [2.33, 3.723, 15.267], [4.456, 4.057, 14.873], [9.804, 4.467, 15.114], [6.184, 7.546, 15.622], [2.552, 7.81, 16.858], [4.675, 7.446, 17.429], [10.098, 9.184, 18.38], [2.693, 7.414, 12.798], [10.095, 6.879, 14.954], [4.027, 0.296, 13.688]]}, "run_times": ["melt and quench of 2 cells with the learned potential PET-MAD, 64 runs (158 atoms): 2,185 to 5,118 s each on 4 vCPUs (AMD EPYC, Intel Xeon).", "r²SCAN relaxation, 128 runs (158 atoms): 114 to 1,376 s each on 16 vCPUs (AMD EPYC, Intel Xeon).", "HSE06 single point, 4 runs (158 atoms): 381 to 628 s each on 16 vCPUs (AMD EPYC)."]}